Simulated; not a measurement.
{"formula": "DyNi4As2", "space_group": "P4_2/mnm", "property": "plasma frequency and Fermi velocity", "method": {"name": "r²SCAN", "program": "Our DFT code and BoltzTraP2 26.3.1", "known_error": "In our tests on 28 metals, its plasma frequencies missed the measured ones by 13% in the median and were mostly too high, most of all in the magnets Fe and FeSn, at 1.7 and 2.6 times the measured."}, "notes": ["BoltzTraP2 interpolated the bands from 690 irreducible k-points. The sums over the Fermi surface are at 300 K, without spin–orbit coupling. The plasma frequency is Drude's, unscreened. All electrons are taken to have one mean free path λ, which isn't calculated. Correlations that make electrons heavier are left out.", "The remaining notes are on the crystal's structure and ground state.", "Dy is calculated as trivalent, with its 4f electrons held in the core, so their moment and levels are left out. Its PAW file is pslibrary's, regenerated with an added f projector that was set by agreement with VASP."], "values": {"plasma_frequency_eV": 2.85, "rms_fermi_velocity_1e5_m_per_s": 2.53, "resistivity_times_mean_free_path_1e-16_ohm_m2": 17.3, "lowest_plasma_frequency_eV": 2.42, "highest_plasma_frequency_eV": 3.54, "resistivity_times_mean_free_path_along_best_axis_1e-16_ohm_m2": 11.9, "resistivity_times_mean_free_path_along_worst_axis_1e-16_ohm_m2": 22.4}, "structure": {"cell": {"a": 7.201, "c": 3.73}, "sites": [["Dy", "2a", 0, 0, 0], ["Ni", "8i", 0.1538, 0.5876, 0], ["As", "4f", 0.2816, 0.2816, 0]], "relaxed_in": "r²SCAN", "starting_structure": "a calculated one from the Materials Project"}, "ground_state": {"method": "r²SCAN", "program": "our DFT code", "energy_above_hull_meV_per_atom": 5, "magnetic_order_without_4f_moments": "none"}, "notes_on_the_results": {"notes": ["The plasma frequency is 2.42 eV in the ab plane and 3.54 along c, with a root mean square of 2.85. On their own k-mesh, these sums have 0.67 states per eV and atom at the Fermi level.", "The resistivity times λ is 22.4 × 10⁻¹⁶ Ω m² in the ab plane and 11.9 along c, with a harmonic mean of 17.3."]}, "run_times": {"this_property": ["Our DFT code, r²SCAN single point with band energies (14 atoms, 224 k-points, bands at 54 k-points): 35 s on 4 vCPUs (AMD EPYC).", "Our DFT code, r²SCAN single point with band energies, 6 runs (14 atoms, 224 k-points): from 14 s (bands at 120 k-points) to 38 s (bands at 690 k-points) on 16 vCPUs (AMD EPYC), summing to 2.5 min.", "BoltzTraP2, band interpolation and Boltzmann transport, 4 runs (14 atoms, 8 bands): from 4 s (54 irreducible k-points) to 9 s (690 irreducible k-points) on 4 vCPUs (AMD EPYC), summing to 22 s.", "Together these used 43 vCPU-minutes."]}}